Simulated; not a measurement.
{"formula": "Ge", "space_group": "P4_32_12", "property": "surface energy and band edges", "of": {"face": "(1 0 1)", "termination": "Ge, with 2 Ge at 0.73 Å beneath it as cut"}, "method": {"name": "r²SCAN on a slab, with HSE06 for the band edges that are marked so", "program": "dft", "known_error": "In our tests on ten faces, ionisation energies were on average 0.4 eV off in HSE06 and 0.8 in r²SCAN, and up to 1.1 and 1.7 too low (MgO), and seven faces' affinities 0.3 and 0.4 eV off on average, and up to 0.9 and 1.2; the surface energy is untested."}, "notes": ["The band edges are the crystal's own, and leave out the face's states in the gap.", "The cut breaks 7.3 Ge–Ge (2.48 to 2.51 Å) bonds per nm², for the two new faces together.", "The slab is bare and stoichiometric. A learned potential (PET-OMat) chose its cut and starting positions, from which r²SCAN relaxed it, with its middle held. A reconstruction may have been missed.", "The remaining notes are on the crystal's structure and ground state.", "The measured crystal that matches it was made under high pressure, and may be only metastable at normal pressure.", "A real form can lie above another if it is made at high pressure or temperature. DFT can also misrank two forms, as r²SCAN puts rutile above anatase, and hcp Co above bcc."], "caution": "Some of these results are doubtful; see the notes after them.", "values": {"surface_energy_J_per_m2": 0.8, "ionisation_energy_eV": 5.38, "electron_affinity_eV": 4.67, "ionisation_energy_hse06_eV": 5.47, "electron_affinity_hse06_eV": 4.53, "gap_at_face_eV": 0.32, "filled_surface_states_above_valence_top_eV": 0.21, "empty_surface_states_below_conduction_bottom_eV": 0.19, "tensile_surface_stress_averaged_over_directions_N_per_m": 0.8, "outer_atoms_move_out_from_slab_middle_A": {"Ge": 0.27}}, "measured": ["Measured on Ge (diamond, Fd-3m): electron affinity 4 eV (300 K).", "Measured on Ge (cubic, Fd-3m): electron affinity 4 eV.", "Measured on Ge (Fd-3m): ionisation energy 4.8 eV (photoelectric threshold).", "Measured on Ge (phase not stated): ionisation energy 4.8 eV (photothreshold).", "Measured on Ge (Fd-3m): ionisation energy 4.9 eV (sum of gap and electron affinity).", "Measured on Ge (Fd-3m): surface energy 1.06 J/m² ({111} implied)."], "structure": {"cell": {"a": 5.948, "c": 7.09}, "sites": [["Ge", "4a", 0.0846, 0.0846, 0], ["Ge", "8b", 0.1272, 0.6692, 0.9944]], "relaxed_in": "r²SCAN", "starting_structure": "a measured one from the Crystallography Open Database", "slab": {"atoms": 60, "thickness_A": 22.8, "surface_cell": {"a": 5.95, "b": 9.25, "gamma": 90.0}}}, "ground_state": {"method": "r²SCAN", "program": "dft", "energy_above_hull_meV_per_atom": 177, "magnetic_order": "none"}, "notes_on_the_results": {"notes": ["The final run, on a finer mesh than the relaxation's, leaves forces of up to 0.10 eV/Å, so the moves are rough.", "The remaining notes are on the crystal's structure and ground state.", "Another structure of this formula, a measured one (COD 9011999) in space group Fd-3m, lies 176 meV per atom below the crystal.", "At its size, the gap in r²SCAN is typically 20 to 40% too narrow, by our tests, and can be under half the real one."]}, "run_times": {"this_property": ["The learned potential PET-OMat, first guess at the structure, which DFT may not use (12 atoms): 8 s on 4 vCPUs (AMD EPYC).", "The learned potential PET-OMat, screening and relaxations of candidate slabs, 3 runs (at most 128 atoms): from 77 s (1 face) to 5.4 min (13 faces) on 16 vCPUs, summing to 8.0 min.", "r²SCAN relaxation in a fixed cell (36 atoms, 12 k-points, cell with vacuum, 7 steps): 4.7 min on 4 vCPUs (Intel Xeon Platinum 8375C).", "r²SCAN relaxation in a fixed cell (60 atoms, 12 k-points, cell with vacuum, 6 steps): 85 s on 16 vCPUs (AMD EPYC).", "r²SCAN single point, 4 runs: from 15 s (12 atoms, 160 k-points) to 3.2 min (60 atoms, 20 k-points, cell with vacuum) on 4 vCPUs, summing to 5.2 min.", "r²SCAN single point with band energies (60 atoms, 20 k-points, bands at 18 k-points, cell with vacuum): 2.4 min on 16 vCPUs (Intel Xeon).", "r²SCAN single point with band energies (12 atoms, 72 k-points, bands at 1 k-point): 8 s on 4 vCPUs (AMD EPYC 9R45).", "HSE06 single point with band energies (12 atoms, 64 k-points, bands at 4 k-points): 68 s on 16 vCPUs (AMD EPYC).", "r²SCAN single point with band energies (12 atoms, 64 k-points, bands at 1 k-point): 11 s on 4 vCPUs (AMD EPYC).", "r²SCAN single point with band energies, 4 runs (cell with vacuum): from 50 s (36 atoms, 20 k-points, bands at 22 k-points) to 2.6 min (72 atoms, 16 k-points, bands at 16 k-points) on 16 vCPUs, summing to 5.3 min.", "r²SCAN single point, 7 runs: from 12 s (12 atoms, 5×5×5 k-mesh) to 42 s (48 atoms, 4 k-points, cell with vacuum) on 4 vCPUs (AMD EPYC), summing to 2.9 min.", "r²SCAN single point, 8 runs (cell with vacuum): from 12 s (24 atoms, 25 k-points) to 79 s (72 atoms, 16 k-points) on 16 vCPUs (AMD EPYC), summing to 4.0 min.", "HSE06 single point, 5 runs (cell with vacuum): from 44 s (24 atoms, 9 k-points) to 1.8 min (36 atoms, 6 k-points) on 16 vCPUs (AMD EPYC), summing to 6.0 min.", "r²SCAN relaxation in a fixed cell, 8 runs (cell with vacuum): from 27 s (24 atoms, 16 k-points, 7 steps) to 97 s (72 atoms, 9 k-points, 9 steps) on 16 vCPUs (AMD EPYC), summing to 6.9 min.", "Together these used 10 vCPU-hours.", "These runs were for 5 cuts of its faces together."]}}